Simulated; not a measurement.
{"formula": "Pb(SCN)Cl", "space_group": "Pnma", "property": "elastic stiffness", "method": {"name": "r²SCAN, from the stresses under strains of about 1% with the atoms relaxed, at 0 K", "program": "dft", "known_error": "In our tests of r²SCAN on semiconductors and insulators without moments, the bulk modulus was typically 6% from the measured one (167 crystals), and the shear modulus 4%, mostly too high (57)."}, "notes": ["The constants are the independent ones, in Voigt's notation, with x along a and y in the plane of a and b.", "The first three moduli are a polycrystal's, as Hill's means of Reuss's and Voigt's bounds, and they give the sound speeds and the Debye temperature. The hydrostatic bulk modulus is a single crystal's, in the limit of zero pressure. The minimum conductivity is Cahill's estimate of what vibrations alone would carry in the same solid fully disordered, at high temperature, and isn't the crystal's.", "An elastically stable crystal can still have unstable vibrations.", "The values leave out spin–orbit coupling.", "The remaining notes are on the crystal's structure and ground state.", "Without spin–orbit coupling, the gap in r²SCAN of a halide of Tl or Pb is typically about 10% too narrow.", "With spin–orbit coupling a gap in r²SCAN is usually too narrow, so it needn't be nearer the real one than the gap without."], "values": {"bulk_modulus_GPa": 31.3, "shear_modulus_GPa": 14.6, "young_modulus_GPa": 37.9, "poisson_ratio": 0.3, "elastically_stable": true, "elastic_constants_GPa": {"C11": 72.7, "C12": 25.9, "C13": 20.2, "C22": 47.4, "C23": 22.4, "C33": 36.4, "C44": 16.8, "C55": 12.8, "C66": 16.9}, "density_g_per_cm3": 4.74, "hydrostatic_bulk_modulus_GPa": 29.9, "bulk_modulus_bounds_GPa": [29.9, 32.6], "shear_modulus_bounds_GPa": [14.0, 15.2], "universal_anisotropy_index": 0.5, "bulk_over_shear_modulus": 2.14, "young_moduli_along_x_y_z_GPa": [56.1, 30.7, 24.7], "linear_compressibilities_along_x_y_z_per_TPa": [5.19, 9.36, 18.8], "longitudinal_sound_speed_km_per_s": 3.27, "transverse_sound_speed_km_per_s": 1.76, "mean_sound_speed_km_per_s": 1.96, "debye_temperature_K": 211, "minimum_lattice_thermal_conductivity_W_per_m_K": 0.49}, "structure": {"cell": {"a": 10.133, "b": 4.225, "c": 9.853}, "sites": [["Pb", "4c", 0.1957, 0.25, 0.0728], ["C", "4c", 0.0193, 0.25, 0.6405], ["N", "4c", 0.1295, 0.25, 0.6032], ["S", "4c", 0.3659, 0.25, 0.8092], ["Cl", "4c", 0.4026, 0.25, 0.3978]], "relaxed_in": "r²SCAN", "starting_structure": "a measured one from the Crystallography Open Database"}, "ground_state": {"method": "r²SCAN", "program": "dft", "energy_above_hull_meV_per_atom": 174, "magnetic_order": "none"}, "run_times": {"this_property": ["r²SCAN relaxation in a fixed cell for the elastic constants, 7 runs (20 atoms, 40 k-points): from 7 s (1 step) to 20 s (6 steps) on 16 vCPUs (AMD EPYC), summing to 1.9 min."]}}